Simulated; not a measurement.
{"formula": "Ca3AlP3", "space_group": "Pnma", "property": "point defect", "of": {"defect": "Al on P's site", "site": ["P", "4c", 0.0414, 0.25, 0.3506]}, "method": {"name": "HSE06 supercell at one k-point, with the atoms held where r²SCAN left them after a search in PBEsol, and corrected for its size", "program": "VASP 6.6.1, with our DFT code for the band gap and the permittivities, and pydefect 0.10.1 for the correction"}, "notes": ["Each charge's spin was chosen at a k-point that splits degenerate levels, and in PBEsol unless another came close there, so a higher one may be the true one. Only the nearest neighbours are listed, so longer bonds may be left out.", "The remaining notes are on the crystal's structure and ground state.", "The gap in r²SCAN is typically 20 to 30% too narrow, by our tests."], "caution": "Some of these results are doubtful; see the notes after them.", "values": {"host_band_gap_eV": 1.56, "stable_charges": [2, 1, 0, -1], "transition_levels": [{"charges": "+2/+1", "above_valence_band_eV": 0.32, "below_conduction_band_eV": 1.23}, {"charges": "+1/0", "above_valence_band_eV": 0.55, "below_conduction_band_eV": 1.01}, {"charges": "0/-1", "above_valence_band_eV": 0.95, "below_conduction_band_eV": 0.6}]}, "structure": {"cell": {"a": 11.985, "b": 4.072, "c": 13.081}, "sites": [["Ca", "4c", 0.0716, 0.25, 0.1043], ["Ca", "4c", 0.2732, 0.25, 0.2902], ["Ca", "4c", 0.3548, 0.25, 0.001], ["Al", "4c", 0.0568, 0.25, 0.7027], ["P", "4c", 0.0414, 0.25, 0.3506], ["P", "4c", 0.0976, 0.25, 0.8822], ["P", "4c", 0.24, 0.25, 0.6271]], "relaxed_in": "r²SCAN", "starting_structure": "a calculated one from the Alexandria database"}, "ground_state": {"method": "r²SCAN", "program": "our DFT code", "energy_above_hull_meV_per_atom": 0, "magnetic_order": "none"}, "notes_on_the_results": {"notes": ["Charges from +4 to −2 were calculated, in a supercell of 84 atoms whose images lie 12.0 Å apart. There, at one mean-value k-point, away from Γ, VASP relaxed 24 defect structures with PBEsol, and then, with r²SCAN, the best at each charge that the defect held. A relaxation stops, often at its first step in the second functional, once it is predicted to gain under 4 meV more in the first or 8 meV in the second, and that gain is counted. One that runs out of steps may have up to 50 meV left. The size correction (after Kumagai and Oba) uses a static permittivity of 15.0 to 16.9 by axis. Of three sites it is on the one that is lowest at a charge of −2, by 0.87 and 1.12 eV in PBEsol. Its other charges were started only there, and on another site its levels may differ.", "VASP then ran HSE06 on seven of the defect's structures and on the perfect cell, with the atoms held. Those are the states that were stable in r²SCAN or might become so, and the hybrid hasn't tested any other charge. The valence-band top is the perfect cell's highest level, moved by r²SCAN's step from its k-point to the true top, and the gap of 1.6 eV is HSE06's by our DFT code.", "As the Fermi level rises through the gap, the defect's charge goes from +2 to +1, then 0, then −1. (+2/+1) lies 0.32 eV above the valence-band top and 1.23 eV below the conduction-band bottom. (+1/0) lies 0.55 eV above the valence-band top and 1.01 eV below the conduction-band bottom. (0/−1) lies 0.95 eV above the valence-band top and 0.60 eV below the conduction-band bottom.", "Counting from the valence-band top, the study from r²SCAN's energies, in the same gap, has (+2/+1) at 0.33 eV; (+1/0) at 0.48 eV; (0/−1) at 0.99 eV.", "At a charge of −1, with one unpaired electron and 36% of the atoms' spin on one Al, it has 2 Al at 2.54 Å and 5 Ca at 2.96 to 3.25 Å, where P had 2 Al at 2.45 Å and 5 Ca at 2.89 to 3.24 Å. At a charge of 0, with two unpaired electrons and 35% of the atoms' spin on one Al, it has 2 Al at 2.56 Å and 5 Ca at 3.03 to 3.33 Å, where P had 2 Al at 2.45 Å and 5 Ca at 2.89 to 3.24 Å. At a charge of +1, with one unpaired electron and 33% of the atoms' spin on one Al, it has 2 Al at 2.46 to 2.60 Å, 1 P at 2.57 Å and 5 Ca at 3.00 to 3.36 Å, where P had 2 Al at 2.45 Å and 5 Ca at 2.89 to 3.24 Å (of which 1 Ca is now 3.63 Å away), and lies 0.5 Å off the site, and one P atom has moved 0.9 Å towards the defect's site. At a charge of +2, it has 2 Al at 2.47 to 2.61 Å, 1 P at 2.47 Å and 5 Ca at 3.05 to 3.44 Å, where P had 2 Al at 2.45 Å and 5 Ca at 2.89 to 3.24 Å (of which 1 Ca is now 3.67 Å away), and lies 0.6 Å off the site, and one P atom has moved 0.9 Å towards the defect's site.", "The charge +1 is stable by only 0.12 eV, which is within this method's error, so it may not be stable at all.", "The remaining notes are on the crystal's structure and ground state.", "Learned potentials relaxed some other structures of this formula and put them higher, and DFT didn't calculate them, so one may still be lower."], "on_the_method": {"known_error": "This sort of defect wasn't checked systematically, but donors' levels deeper than 0.1 eV were 0.3 eV from measured ones on average, and anion vacancies' 0.5 eV."}}, "run_times": {"this_property": ["Our DFT code, r²SCAN single point (28 atoms, 20 k-points): 18 s on 4 vCPUs (AMD EPYC).", "Our DFT code, HSE06 single point (28 atoms, 24 k-points): 2.5 min on 32 vCPUs (AMD EPYC).", "Our DFT code, r²SCAN single point with band energies (28 atoms, 32 k-points, bands at 4 k-points): 25 s on 4 vCPUs (AMD EPYC).", "Our DFT code, r²SCAN DFPT Γ-point phonons, permittivity and Born charges with their ground state (28 atoms, 40 k-points, further k-points of its own for the field's response): 2.8 min on 16 vCPUs (AMD EPYC).", "pydefect, finite-size charge corrections, 38 runs: 2 to 4 s each on 4 vCPUs (AMD EPYC), summing to 1.7 min.", "Its runs, timed or not, include those on the perfect crystal, and the semilocal search for the defect's structures."]}}